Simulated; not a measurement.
{"material": "amorphous SiO₂/largely crystalline HfO₂ with an oxide layer of 75% Dy and 25% Lu", "family": "dipole layers between amorphous silica and largely crystalline hafnia", "design": {"dopant": "Dy", "codopant": "Lu", "share": 25}, "added_cations_1e14_per_cm2": {"Dy": 5.44, "Lu": 1.81}, "method": "Learned potentials made this structure. NEP89 quenched the two films, and PET-MAD relaxed them, and then, with every mass set to 25 u, melted the middle of the stack at 5000 K, held it at 3200 K for 4.5 ps, cooled it to 1400 K in 9 ps and then to 100 K, and relaxed it. r²SCAN in our DFT code at 500 eV (PAW, Γ point, dipole correction) then relaxed it for up to 12 steps, towards 0.12 eV/Å. Atoms tagged 0 stayed where the potentials put them, and those tagged 2 moved as one body. The undoped stacks' and crystalline oxides' values were calculated beforehand in our DFT code, with the same PAW files. A threshold shift is the vacuum step of a blank, which is the same stack with a layer of HfO₂, less this stack's. The learned potential is poor for open 4f shells, so it melted Y in place of Dy, and only the DFT relaxation tells the two apart. There Dy is trivalent, with its 4f electrons held in the core, so their levels are left out of the gap.", "check_against_measurements": "This method missed its check: for six elements, differences between mean shifts were 0.32 V off, where 0.25 was allowed and predicting no change gives 0.44. That supports a large change's direction, and not its size. The other quantities are unchecked. Measured with Dy alone, in other stacks: about −0.25 V from a 1 nm cap, of which an unknown share reached the interface (Van Elshocht et al., Journal of Vacuum Science and Technology B 27, 209, 2009). No measured shift was compared for Lu.", "limits": "There is no silicon channel, gate metal or fixed charge, and the layer was put at the interface by hand. The potentials have no explicit long-range electrostatics. PET-MAD's energies favour large dipoles more than r²SCAN's do, so it probably exaggerates differences between layers. The slab's free faces can set its gap. The melt's height is fixed by an assumed volume for each oxide, which the added thickness mostly repeats.", "note": "This is one small glass. Its step scatters from glass to glass by 0.6 to 1.2 V, depending on the layer, so only the mean of many is a prediction. A state's shares are as our DFT code divides it among the atoms, and another division would give other shares.", "caution": "Some of these results are doubtful; see the notes after them.", "zero_of_the_shifts": "The blank only adds HfO₂ to HfO₂, which should shift nothing, yet its vacuum step lies 0.26 ± 0.05 V from that of the stack with no layer, for an unknown cause. So the zero of these shifts is unsure by about that much, and those from the blank were mostly more negative than the measured ones.", "threshold_shift_of_all_cells_V": {"mean": -0.38, "standard_error": 0.07, "cells": 128, "mean_from_the_stack_with_no_layer": -0.116}, "r2SCAN": {"vacuum_step_hafnia_less_silica_eV": -1.243, "slab_gap_eV": 4.09, "highest_filled_state_shares": {"O": 0.94, "Si": 0.0, "Hf": 0.05, "Dy": 0.0, "Lu": 0.01}, "lowest_empty_state_shares": {"O": 0.39, "Si": 0.0, "Hf": 0.59, "Dy": 0.02, "Lu": 0.0}, "threshold_shift_V": -0.108, "largest_force_left_eV_per_angstrom": 0.033, "dopants": {"Dy": {"effective_coordination_number": 4.71, "oxygen_bond_angstrom": 2.242, "share_of_its_oxygens_on_Si": 0.5, "share_of_its_oxygens_on_Hf": 0.5}, "Lu": {"effective_coordination_number": 5.22, "oxygen_bond_angstrom": 2.199, "share_of_its_oxygens_on_Si": 0.22, "share_of_its_oxygens_on_Hf": 0.67}}, "Si_O_Si_bridges": 41, "oxygens_on_one_Si": 14, "O_O_bonds": 0}, "structure_from_the_learned_potentials": {"cell_angstrom": [10.5, 10.5, 29.0], "elements": "O O O O Si O O Si O Si O Si O O O O O Si Si O O Si Si Si O Si O O O Si O O O Si Si O O O Si O Si O O Si O Si O O Si O O O O O Si O O O O O O Si O Si Si O O O Si O O Si O O Hf O O O O O Hf O Hf Hf O O O Hf Hf O Hf Hf O O Hf Hf O O O O O O O O O Hf O O Hf Hf O O O O O O O Hf O O O Hf Hf Hf O Hf Hf O O O Hf O O O Hf O O O Hf O Hf O Hf O O O Dy Lu O Dy O O O O Lu O Dy Dy O Dy O O Dy O", "tags": "11101010110011101010101001111111010100000111000000000001100111001111000111221212221211212222211111112212122121221211212111211122221221122111212211111111111111111111", "positions_angstrom": [[10.278, 5.062, 11.614], [7.808, 8.331, 9.874], [7.545, 2.186, 12.532], [5.884, 2.443, 5.714], [1.678, 6.495, 15.192], [0.564, 1.267, 5.629], [2.59, 0.786, 17.457], [8.22, 1.629, 8.514], [8.899, 6.031, 9.518], [3.217, 5.947, 10.467], [4.979, 0.571, 7.479], [3.121, 4.092, 7.897], [6.483, 1.81, 15.453], [0.606, 1.361, 9.975], [0.753, 9.169, 9.997], [8.508, 2.124, 5.474], [9.285, 10.052, 11.262], [9.2, 8.319, 6.091], [1.802, 8.292, 9.19], [8.0, 7.351, 5.485], [5.364, 0.631, 10.162], [5.835, 0.018, 8.732], [8.238, 8.709, 11.402], [1.862, 1.843, 8.991], [3.276, 1.653, 5.845], [4.48, 8.012, 9.137], [8.235, 2.214, 10.051], [3.334, 4.835, 9.299], [1.926, 6.86, 9.954], [0.348, 4.711, 13.09], [7.76, 4.582, 11.358], [3.164, 5.316, 11.912], [7.012, 6.582, 7.762], [8.893, 5.75, 11.113], [3.934, 6.487, 6.384], [3.238, 9.029, 9.398], [9.583, 1.3, 7.711], [5.411, 6.386, 5.689], [4.66, 1.943, 6.664], [0.157, 7.94, 5.442], [6.974, 6.236, 6.161], [0.982, 0.373, 12.265], [3.153, 2.009, 9.974], [7.272, 3.028, 11.158], [1.915, 0.639, 7.9], [9.534, 1.0, 6.107], [1.792, 3.168, 8.029], [2.84, 7.321, 5.524], [8.152, 7.243, 8.722], [7.395, 0.229, 8.326], [2.162, 9.77, 5.638], [4.149, 7.168, 7.825], [7.429, 4.682, 5.842], [3.195, 5.057, 6.609], [1.643, 8.293, 6.022], [4.17, 1.799, 12.388], [4.544, 6.947, 10.354], [9.048, 9.944, 5.84], [7.467, 2.858, 7.756], [8.766, 7.196, 11.889], [5.694, 3.086, 10.727], [2.329, 2.211, 16.663], [4.41, 3.12, 7.753], [1.981, 0.748, 6.254], [4.554, 1.901, 10.804], [1.32, 3.402, 13.01], [5.711, 8.926, 8.795], [0.821, 6.123, 13.805], [7.337, 3.072, 6.148], [9.196, 7.953, 7.694], [1.437, 8.235, 7.618], [0.33, 10.46, 10.843], [9.581, 9.249, 17.262], [0.59, 5.752, 19.672], [2.225, 0.396, 23.13], [0.473, 6.795, 23.554], [9.35, 0.67, 14.472], [2.229, 9.643, 21.546], [5.097, 9.909, 17.578], [5.726, 9.65, 21.542], [9.224, 0.397, 23.128], [5.726, 7.123, 21.743], [9.106, 9.249, 19.29], [5.725, 0.4, 23.127], [7.092, 5.554, 19.547], [0.686, 2.274, 16.397], [5.725, 1.873, 21.737], [10.257, 0.38, 16.143], [7.476, 8.237, 22.026], [7.476, 4.354, 23.499], [5.725, 5.649, 23.131], [0.477, 2.982, 22.028], [3.977, 4.354, 23.503], [2.699, 3.475, 17.603], [6.841, 0.723, 17.055], [0.869, 7.215, 18.26], [2.183, 8.813, 17.973], [3.899, 3.197, 19.996], [5.072, 4.852, 14.8], [4.316, 10.108, 14.644], [0.476, 4.352, 23.5], [9.226, 7.118, 21.734], [1.559, 10.217, 15.358], [7.479, 6.797, 23.553], [5.795, 1.714, 18.578], [7.476, 2.987, 22.026], [2.226, 7.115, 21.74], [2.769, 7.659, 15.474], [3.974, 8.235, 22.03], [9.298, 2.098, 19.028], [7.476, 9.604, 23.501], [0.474, 9.602, 23.497], [0.522, 8.548, 19.897], [2.226, 1.865, 21.739], [3.635, 0.558, 19.942], [4.324, 8.411, 19.899], [3.973, 6.795, 23.558], [5.751, 3.71, 19.264], [9.227, 1.868, 21.739], [9.196, 7.064, 18.489], [4.434, 5.437, 19.162], [1.954, 10.21, 19.402], [3.975, 2.986, 22.028], [3.315, 9.541, 16.331], [8.768, 1.583, 17.102], [2.311, 4.428, 19.386], [2.225, 5.646, 23.132], [5.725, 4.401, 21.544], [3.975, 1.545, 23.554], [3.977, 9.604, 23.503], [5.35, 10.397, 19.552], [7.474, 1.547, 23.552], [9.223, 9.646, 21.543], [2.416, 5.062, 15.372], [5.68, 7.016, 19.285], [9.226, 4.395, 21.542], [0.475, 1.544, 23.558], [7.712, 3.071, 19.933], [9.068, 5.243, 19.591], [2.386, 5.998, 18.013], [9.225, 5.648, 23.126], [8.208, 5.515, 15.863], [0.476, 8.232, 22.025], [2.228, 4.394, 21.547], [0.072, 0.467, 19.141], [7.846, 0.316, 19.084], [9.755, 1.941, 12.887], [6.756, 3.968, 15.481], [7.151, 9.24, 12.436], [2.685, 0.695, 13.661], [9.333, 4.005, 18.082], [7.298, 8.363, 19.865], [5.807, 4.1, 17.316], [0.419, 6.62, 16.278], [4.177, 5.451, 16.783], [5.84, 7.074, 17.314], [6.504, 0.127, 13.937], [3.477, 4.028, 13.597], [9.639, 3.98, 13.979], [7.905, 7.532, 16.573], [0.502, 3.074, 19.884], [3.047, 2.261, 15.194], [10.115, 4.459, 16.113], [7.206, 9.627, 15.809]]}, "structure_after_r2SCAN": {"cell_angstrom": [10.5, 10.5, 29.0], "elements": "O O O O Si O O Si O Si O Si O O O O O Si Si O O Si Si Si O Si O O O Si O O O Si Si O O O Si O Si O O Si O Si O O Si O O O O O Si O O O O O O Si O Si Si O O O Si O O Si O O Hf O O O O O Hf O Hf Hf O O O Hf Hf O Hf Hf O O Hf Hf O O O O O O O O O Hf O O Hf Hf O O O O O O O Hf O O O Hf Hf Hf O Hf Hf O O O Hf O O O Hf O O O Hf O Hf O Hf O O O Dy Lu O Dy O O O O Lu O Dy Dy O Dy O O Dy O", "tags": "11101010110011101010101001111111010100000111000000000001100111001111000111221212221211212222211111112212122121221211212111211122221221122111212211111111111111111111", "positions_angstrom": [[10.302, 4.951, 11.442], [7.783, 8.304, 9.864], [7.517, 2.228, 12.506], [5.884, 2.443, 5.714], [1.745, 6.336, 14.968], [0.564, 1.267, 5.629], [2.643, 0.607, 17.254], [8.22, 1.629, 8.514], [8.918, 6.018, 9.462], [3.236, 5.935, 10.457], [4.979, 0.571, 7.479], [3.121, 4.092, 7.897], [6.506, 1.674, 15.299], [0.591, 1.345, 9.948], [0.688, 9.114, 9.927], [8.508, 2.124, 5.474], [9.261, 10.047, 11.192], [9.2, 8.319, 6.091], [1.804, 8.257, 9.181], [8.0, 7.351, 5.485], [5.389, 0.627, 10.16], [5.835, 0.018, 8.732], [8.272, 8.667, 11.367], [1.862, 1.843, 8.991], [3.276, 1.653, 5.845], [4.473, 8.005, 9.142], [8.245, 2.22, 10.051], [3.357, 4.827, 9.288], [1.937, 6.836, 9.95], [0.435, 4.574, 12.883], [7.747, 4.612, 11.32], [3.171, 5.274, 11.883], [7.012, 6.582, 7.762], [8.933, 5.72, 11.048], [3.934, 6.487, 6.384], [3.225, 9.014, 9.419], [9.583, 1.3, 7.711], [5.411, 6.386, 5.689], [4.66, 1.943, 6.664], [0.157, 7.94, 5.442], [6.974, 6.236, 6.161], [0.99, 0.264, 12.165], [3.161, 1.99, 9.962], [7.263, 3.058, 11.132], [1.915, 0.639, 7.9], [9.534, 1.0, 6.107], [1.792, 3.168, 8.029], [2.84, 7.321, 5.524], [8.152, 7.243, 8.722], [7.395, 0.229, 8.326], [2.162, 9.77, 5.638], [4.149, 7.168, 7.825], [7.429, 4.682, 5.842], [3.195, 5.057, 6.609], [1.643, 8.293, 6.022], [4.219, 1.751, 12.348], [4.551, 6.944, 10.352], [9.048, 9.944, 5.84], [7.467, 2.858, 7.756], [8.866, 7.17, 11.833], [5.687, 3.104, 10.681], [2.354, 2.031, 16.478], [4.41, 3.12, 7.753], [1.981, 0.748, 6.254], [4.574, 1.899, 10.771], [1.372, 3.25, 12.76], [5.702, 8.934, 8.794], [0.919, 5.997, 13.565], [7.337, 3.072, 6.148], [9.196, 7.953, 7.694], [1.437, 8.235, 7.618], [0.312, 10.405, 10.756], [9.585, 9.071, 17.023], [0.596, 5.58, 19.436], [2.25, 0.232, 22.885], [0.497, 6.63, 23.309], [9.42, 0.557, 14.267], [2.253, 9.478, 21.3], [5.131, 9.738, 17.371], [5.75, 9.486, 21.297], [9.249, 0.233, 22.883], [5.75, 6.958, 21.498], [9.133, 9.076, 19.05], [5.75, 0.235, 22.881], [7.107, 5.395, 19.318], [0.719, 2.096, 16.204], [5.75, 1.708, 21.491], [10.287, 0.211, 15.936], [7.501, 8.072, 21.781], [7.5, 4.19, 23.254], [5.749, 5.485, 22.886], [0.501, 2.818, 21.783], [4.001, 4.189, 23.257], [2.72, 3.303, 17.396], [6.893, 0.562, 16.864], [0.891, 7.043, 18.028], [2.217, 8.627, 17.752], [3.936, 3.052, 19.755], [5.12, 4.71, 14.594], [4.32, 9.937, 14.445], [0.5, 4.188, 23.254], [9.25, 6.954, 21.488], [1.6, 10.026, 15.183], [7.503, 6.632, 23.308], [5.828, 1.557, 18.362], [7.501, 2.822, 21.78], [2.25, 6.951, 21.494], [2.882, 7.448, 15.279], [3.999, 8.07, 21.784], [9.342, 1.928, 18.81], [7.5, 9.44, 23.256], [0.498, 9.437, 23.251], [0.543, 8.374, 19.659], [2.25, 1.701, 21.493], [3.664, 0.395, 19.724], [4.338, 8.243, 19.666], [3.998, 6.631, 23.313], [5.786, 3.559, 19.018], [9.251, 1.704, 21.493], [9.214, 6.88, 18.232], [4.457, 5.292, 18.903], [1.992, 10.03, 19.176], [3.999, 2.821, 21.782], [3.37, 9.348, 16.152], [8.814, 1.398, 16.891], [2.35, 4.277, 19.15], [2.249, 5.481, 22.886], [5.749, 4.236, 21.299], [3.999, 1.381, 23.309], [4.001, 9.439, 23.258], [5.379, 10.257, 19.333], [7.499, 1.382, 23.306], [9.247, 9.481, 21.298], [2.417, 4.872, 15.179], [5.71, 6.866, 19.049], [9.251, 4.231, 21.296], [0.5, 1.379, 23.312], [7.749, 2.92, 19.686], [9.086, 5.065, 19.341], [2.393, 5.821, 17.763], [9.25, 5.484, 22.88], [8.288, 5.35, 15.654], [0.501, 8.067, 21.78], [2.252, 4.23, 21.301], [0.113, 0.287, 18.885], [7.89, 0.154, 18.878], [9.75, 1.857, 12.701], [6.824, 3.82, 15.238], [7.151, 9.148, 12.363], [2.684, 0.537, 13.518], [9.37, 3.826, 17.834], [7.322, 8.197, 19.613], [5.863, 3.965, 17.082], [0.475, 6.494, 16.03], [4.228, 5.33, 16.554], [5.871, 6.921, 17.075], [6.405, 0.023, 13.8], [3.52, 3.846, 13.445], [9.737, 3.858, 13.8], [7.929, 7.37, 16.333], [0.527, 2.905, 19.647], [3.064, 2.099, 15.009], [10.22, 4.326, 15.918], [7.204, 9.492, 15.588]]}, "notes_on_the_results": {"known_limit": "Where our DFT code holds a lanthanide's 4f shell in the core, it uses pslibrary's PAW files with an added f projector. That projector was set by agreement with VASP, so a repeat in VASP isn't wholly independent. "}, "run_times": ["melt and quench of 2 cells with the learned potential PET-MAD, 64 runs (164 atoms): 1,991 to 6,834 s each on 4 vCPUs (AMD EPYC, Intel Xeon).", "r²SCAN relaxation in our DFT code, 128 runs (164 atoms): 151 to 884 s each on 16 vCPUs (AMD EPYC, Intel Xeon).", "HSE06 single point in our DFT code, 4 runs (164 atoms): 485 to 964 s each on 16 vCPUs (AMD EPYC, Intel Xeon)."]}